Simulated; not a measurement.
{"step": "MoO2Br2* + Si* → MoO2Br* + SiBr*", "face": "Mo₃Si(110)", "about": "Part of a network of reactions for the thermal atomic layer deposition of Mo3Si on itself. The slab was cut from the crystal at rev-vdW-DF2's lattice (a = 4.891 Å), and is 6.7 Å thick, with its lowest 44% of atoms held and Si outermost. In rev-vdW-DF2 it had the lowest surface energy of 15 endings of 5 low-index faces that aren't polar, each in its smallest cell, at chemical potentials midway between those of the film's equilibria with its two neighbouring solids. In rev-vdW-DF2's tests of this slab with Cl, CO and an adatom, a finer k-mesh than the energies' moved an energy of adsorption by up to 0.008 eV (0.5%), a wider cell (where the site was the same) by 0.005 eV (0.3%), and more held layers by 0.05 eV (3.1%), where the percentages are of those energies' mean size.", "method": "Plane-wave PAW DFT in our DFT code. rev-vdW-DF2 made the structures and vibrations, from starts that learned potentials proposed, and r²SCAN+rVV10, optB88-vdW and RPBE are single points on those structures. optB88-vdW is close kin to rev-vdW-DF2, so their agreement shows little, and RPBE has no dispersion, so it binds large fragments too weakly. A star marks what is adsorbed. Each fragment is alone in its cell on a clean face, where a film that grows is crowded and rough. Energies are electronic, with no zero-point energy unless they say so. The slab is Mo48Si24, with its lowest 32 atoms held, in a cell of 1.35 nm² by 22.5 Å, with a dipole correction. Its k-mesh is 2×2 shifted for structures and 3×3 shifted for energies, which are extrapolated from a Gaussian smearing of 0.2 eV. Each energy had a search for lower electronic states. rev-vdW-DF2's also tested for a magnet, and the other methods have spin only where it found one. Wavenumbers are with the slab held still, so by the reduced mass the stretch of a bond to one of its atoms is too low, by up to about half where that atom is much the lighter. Reactants and products are each at their lowest found, and apart, from runs that aren't among those timed here. For a metal complex that any cycle doses, a whole silane, H2, O2, O3 and N2O, that is only among the forms in which it lands from the gas. Atoms count as bonded within 1.22 times the sum of their covalent radii plus 0.1 Å, and hollows of different stacking aren't told apart.", "search": "The learned potential PET-MAD began 18 scans and 40 guesses with the bonds half made, and refined the lowest, which it also tried at 24 other places. Another learned potential climbed from 32 copies of the lowest tops. DFT tried 2 of the lowest paths, and a lower one may exist. Moves between sites and conformers are taken to be faster than the step. One calculator jumped between all these structures, which is the likely cause of any warning on its trajectory's energy.", "known_errors": ["Against 15 barriers of small molecules on Ru, Rh, Ir and NiAl, derived from measurements (three are those of functionals that match molecular beams, one of them RPBE), the mean absolute error was 0.41 eV (46% of the mean size) in rev-vdW-DF2, 0.50 (55%) in r²SCAN+rVV10, 0.35 (39%) in optB88-vdW and 0.16 (18%) in RPBE. On average rev-vdW-DF2 put the 7 from the gas 0.56 eV (77%) too low, the 5 splittings on the surface 0.29 eV (31%) too low and the 3 recombinations 0.28 eV (22%) too high. In rev-vdW-DF2, 29 differences between them of over 0.2 eV (0.87 on average) were 58% off, and 86% had the right sign. So rev-vdW-DF2 missed our pass mark (0.2 eV and 25%, with differences under 50% off and 85% right in sign). RPBE met it. Trends between faces are barely tested. No measured case had a halogen, a precursor or a large ligand, or was on Mo or a silicide.", "In all 26 whole reactions that were checked against tabulated enthalpies (of metal halides, carbonyls and RuO₄), all four methods put the way from the gaseous precursor to the film too far uphill, by a mean 1.6 to 1.9 eV a molecule (47% to 57% of the mean size). Their spread doesn't show this error, and how it's shared among the steps is unknown.", "A random 162 steps were searched again on PET-MAD alone, about three times as hard and from another seed. In rev-vdW-DF2 its top was over 0.1 eV lower (about 14% of a typical barrier) in 24, and that much higher in 11. Only 10 of the lower ones were converged saddles that lead to the products, and those were at most 0.5 eV lower.", "As a test of the program alone, VASP made r²SCAN+rVV10 single points on the same structures for 1099 steps of smaller fragments without spin. Its barriers differed from our DFT code's by a mean 0.004 eV (0.6% of their mean size), and by at most 0.03."], "outcome": "The top is a saddle that was converged on DFT's forces, with a negative curvature along its mode. DFT relaxations from its two sides gave the structures before and after it. Those could stop at 0.05 eV/Å, so either may be a shelf and no true minimum.", "top_above_the_reactants_eV": {"rev-vdW-DF2": 1.0, "r²SCAN+rVV10": 0.94, "optB88-vdW": 1.01, "RPBE": 0.76, "range": "0.25 eV, 27% of their mean size (0.07 eV without RPBE)"}, "reaction_energy_eV": {"rev-vdW-DF2": 0.32, "r²SCAN+rVV10": 0.29, "optB88-vdW": 0.26, "RPBE": -0.28, "range": "0.60 eV, 209% of their mean size (0.06 eV without RPBE)", "signs": "differ, but only by RPBE's"}, "rates": {"about": "By transition-state theory, at kT/h over the highest in free energy of the top and the two sides, with no tunnelling, diffusion or count of equivalent paths. Where two fragments meet, a constant is per site, and is to be multiplied by both coverages. The adsorbate's atoms vibrate harmonically on a rigid slab, with imaginary modes and those under 50 cm⁻¹ raised to that, which understates the entropy of what is loosely bound.", "°C": [200, 300, 400], "forward": {"rev-vdW-DF2_zero_point_change_to_the_top_eV": -0.01, "rev-vdW-DF2_prefactor_over_the_top_at_300_°C_per_s": "3.0e+12", "log10_rate_constant_per_s": {"rev-vdW-DF2": [1.9, 3.8, 5.1], "r²SCAN+rVV10": [2.6, 4.3, 5.5], "optB88-vdW": [1.8, 3.7, 5.0], "RPBE": [4.4, 5.8, 6.8], "range": [2.6, 2.1, 1.8], "range_without_RPBE": [0.8, 0.6, 0.5]}}, "backward": {"rev-vdW-DF2_zero_point_change_to_the_top_eV": -0.01, "rev-vdW-DF2_prefactor_over_the_top_at_300_°C_per_s": "1.2e+12", "log10_rate_constant_per_s": {"rev-vdW-DF2": [4.9, 6.1, 7.0], "r²SCAN+rVV10": [5.2, 6.4, 7.3], "optB88-vdW": [4.1, 5.5, 6.5], "RPBE": [1.1, 3.0, 4.3], "range": [4.1, 3.4, 3.0], "range_without_RPBE": [1.1, 0.9, 0.8]}}}, "in_rev-vdW-DF2": {"apart": {"MoO2Br2*": "Mo to 3 Mo and 3 Si; Br to 1 Mo (×2); O to 1 Mo and 1 Si (×2)", "Si*": "Si to 3 Mo and 1 Si", "MoO2Br*": "Mo to 3 Mo and 2 Si; Br to 1 Mo and 1 Si; O to 1 Si; O to 1 Mo and 1 Si", "SiBr*": "Si to 2 Mo and 2 Si"}, "along_the_path": {"before": {"eV_against_the_top_on_the_structures_mesh": -0.96, "parting_Mo1–Br3_Å": 2.68, "forming_Br3–Si6_Å": 3.65, "bonded": "Mo to 3 Mo and 3 Si; Br to 1 Mo (×2); O to 1 Mo and 1 Si (×2); Si to 3 Mo and 2 Si"}, "top": {"eV_against_the_top_on_the_structures_mesh": 0.0, "parting_Mo1–Br3_Å": 4.4, "forming_Br3–Si6_Å": 2.31, "bonded": "Mo to 3 Mo and 3 Si; Br to 1 Mo; O to 1 Mo and 1 Si (×2); Si to 3 Mo and 2 Si"}, "after": {"eV_against_the_top_on_the_structures_mesh": -0.02, "parting_Mo1–Br3_Å": 5.22, "forming_Br3–Si6_Å": 2.27, "bonded": "Mo to 3 Mo and 3 Si; Br to 1 Mo; O to 1 Mo and 1 Si (×2); Si to 3 Mo and 2 Si"}}, "at_the_top": {"bonds_to_the_slab_Å": {"Mo1–Si(s)": [2.4, 3.06, 3.15], "Mo1–Mo(s)": [2.66, 2.74, 2.82], "Br2–Mo(s)": [2.86], "O4–Si(s)": [1.7], "O4–Mo(s)": [2.21], "O5–Si(s)": [1.69], "O5–Mo(s)": [2.22], "Si6–Si(s)": [2.41, 2.66], "Si6–Mo(s)": [2.48, 2.7, 2.89]}, "own_bonds_Å": {"Mo1–Br2": 2.67, "Mo1–O4": 2.05, "Mo1–O5": 2.08, "Br3–Si6": 2.31}, "bader_charge_e": -2.48, "bader_charges_e": {"Mo1": 0.89, "Br2": -0.48, "Br3": -0.59, "O4": -1.34, "O5": -1.34, "Si6": 0.39}, "work_function_eV": {"clean": 4.7, "with_it": 5.14}, "d_band_centre_of_the_bonded_atoms_when_clean_eV": -0.35, "largest_move_of_a_slab_atom_Å": 0.21, "wavenumbers_cm-1": "10 45 64 78 103 105 149 160 197 202 252 268 296 384 438 467 574 629", "structure_Å": "Mo1 0.00 0.00 0.93; Br2 2.41 0.14 2.08; Br3 -3.08 2.38 2.98; O4 -1.98 -0.45 1.19; O5 0.09 -2.06 1.21; Si6 -4.02 2.58 0.89; Mo(s) -0.92 0.98 -1.55; Mo(s) 1.08 -0.46 -1.54; Mo(s) -1.37 -1.81 -0.45; Si(s) 1.11 1.92 0.03; Si(s) -3.00 0.27 0.04; Si(s) 1.13 -2.71 0.05; Mo(s) 3.46 0.80 -0.50; Mo(s) -4.97 3.77 -1.57; Mo(s) -2.92 2.39 -1.57; Mo(s) -5.37 1.06 -0.53; Si(s) -2.93 4.58 0.09"}}, "doubts": ["Some of these results are doubtful; see the notes after them."], "notes_on_the_results": {"doubts": ["On a rigid slab the saddle has no imaginary mode, so its lowest one is left out of the rates."]}, "run_times": ["a search for a fragment's poses with the learned potential PET-MAD (77 atoms): 1,383 s on 16 vCPUs (AMD EPYC).", "a search for a step's saddles with the learned potential PET-MAD (78 atoms): 1,105 s on 16 vCPUs (AMD EPYC).", "rev-vdW-DF2 search for a saddle and its ends in our DFT code, with the learned potential PET-MAD choosing the steps (78 atoms): 803 s on 16 vCPUs (AMD EPYC).", "rev-vdW-DF2 relaxation of a slab in our DFT code (72 atoms): 31 s on 16 vCPUs (AMD EPYC).", "rev-vdW-DF2 single point on a slab in our DFT code, with a search for lower electronic states, 3 runs (72 to 78 atoms): 19 to 504 s each on 16 vCPUs (AMD EPYC).", "r²SCAN+rVV10 single point on a slab in our DFT code, with a search for lower electronic states, 2 runs (72 to 78 atoms): 95 to 234 s each on 16 vCPUs (AMD EPYC).", "optB88-vdW single point on a slab in our DFT code, with a search for lower electronic states, 2 runs (72 to 78 atoms): 30 to 58 s each on 16 vCPUs (AMD EPYC).", "RPBE single point on a slab in our DFT code, with a search for lower electronic states, 2 runs (72 to 78 atoms): 39 to 53 s each on 16 vCPUs (AMD EPYC).", "searches for saddles and their ends with a learned potential, and not DFT (78 atoms): 27 s on one shared H100.", "rev-vdW-DF2 force constants of an adsorbate by finite differences in our DFT code (78 atoms): 796 s on 16 vCPUs (AMD EPYC)."]}